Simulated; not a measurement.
{"formula": "Ba4AgF10", "space_group": "R-3m", "property": "electronic permittivity and Born charges", "method": {"name": "HSE06 perturbation theory, with the ions held, on the structure from r²SCAN, in its magnetic order", "program": "dft", "known_error": "In our tests of HSE06 on 15 magnetic insulators, beside four in which it gave no value or didn't finish, the electronic permittivity was typically 6% from the measured one, and no crystal's mean error was much over 10%, except in two compounds of Eu, whose values were 20 and 51% too high, but no tested crystal had a moment on a 4d or 5d metal."}, "notes": ["The indices and the reflectance, at normal incidence, hold well below the gap and above the vibrations, and the polarisability is by Clausius and Mossotti's relation.", "Tensors have x along a and y in the plane of a and b, and a Born tensor is that of the atom at its site's listed position, with a row for each direction of the field. An element's sites are numbered in the structure's order.", "The structure's stability wasn't tested in HSE06.", "The remaining notes are on the crystal's structure and ground state.", "r²SCAN can choose the wrong magnetic order, or give one to a crystal that really has none."], "caution": "Some of these results are doubtful; see the notes after them.", "structure": {"cell": {"a": 4.363, "c": 50.384}, "sites": [["Ag", "3a", 0, 0, 0], ["Ba", "6c", 0, 0, 0.2023], ["Ba", "6c", 0, 0, 0.3928], ["F", "6c", 0, 0, 0.0414], ["F", "6c", 0, 0, 0.149], ["F", "6c", 0, 0, 0.2559], ["F", "6c", 0, 0, 0.3427], ["F", "6c", 0, 0, 0.4466]], "relaxed_in": "r²SCAN", "starting_structure": "a calculated one from the Alexandria database"}, "values": {"electronic_permittivity": 2.42, "refractive_index": 1.56, "principal_refractive_indices": [1.556, 1.556, 1.556], "birefringence": 0.0, "reflectance_below_the_gap": 0.047, "electronic_polarisability_Å3_per_formula_unit": 21.2, "electronic_permittivity_tensor": [[2.42, 0, 0], [0, 2.42, 0], [0, 0, 2.42]], "born_charges_e": [{"site": "Ag", "mean": 2.32, "tensor": [[2.34, 0, 0], [0, 2.34, 0], [0, 0, 2.28]]}, {"site": "Ba1", "mean": 2.66, "tensor": [[2.58, 0, 0], [0, 2.58, 0], [0, 0, 2.81]]}, {"site": "Ba2", "mean": 2.59, "tensor": [[2.49, 0, 0], [0, 2.49, 0], [0, 0, 2.78]]}, {"site": "F1", "mean": -1.16, "tensor": [[-1.03, 0, 0], [0, -1.03, 0], [0, 0, -1.42]]}, {"site": "F2", "mean": -1.33, "tensor": [[-1.29, 0, 0], [0, -1.29, 0], [0, 0, -1.41]]}, {"site": "F3", "mean": -1.32, "tensor": [[-1.28, 0, 0], [0, -1.28, 0], [0, 0, -1.39]]}, {"site": "F4", "mean": -1.27, "tensor": [[-1.35, 0, 0], [0, -1.35, 0], [0, 0, -1.11]]}, {"site": "F5", "mean": -1.33, "tensor": [[-1.3, 0, 0], [0, -1.3, 0], [0, 0, -1.39]]}]}, "ground_state": {"method": "r²SCAN", "program": "dft", "energy_above_hull_meV_per_atom": 55, "magnetic_order": "ferromagnetic", "kind_of_order_is_decided_in_this_method": false}, "notes_on_the_results": {"notes": ["Where the gap without exact exchange is narrow or closed, as it is here, HSE06's electronic permittivity can be far off.", "The remaining notes are on the crystal's structure and ground state.", "The magnetic order is undecided, since the lowest states are too close to rank with confidence.", "Without a U, the gap in r²SCAN of a compound with moments on an open d shell can be several times too narrow."]}, "run_times": {"this_property": ["HSE06 single point (15 atoms, 49 k-points, spin-polarised): 19 s on 16 vCPUs (AMD EPYC).", "HSE06 DFPT permittivity and Born charges with their ground state (15 atoms, 49 k-points, further k-points of its own for the field's response, spin-polarised): 9.3 min on 32 vCPUs (Intel Xeon).", "Together these used 5.0 vCPU-hours."]}}